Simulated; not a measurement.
{"formula": "Y3Cu9Zn2", "space_group": "Immm", "property": "optical response and colour of a metal", "method": {"name": "r²SCAN", "program": "dft", "known_error": "In our tests on 21 metals, its reflectance near 633 nm missed the measured one by 4 percentage points in the median, but by 19 to 28 in copper, TiN and AuAl₂, and in an earlier test by 38 in VN."}, "notes": ["The spectrum is that of independent particles, without local fields or spin–orbit coupling. The free electrons' damping isn't calculated, but taken as 0.1 eV. The transitions between bands are smeared by 0.1 eV, and their lifetimes, which would smooth peaks and dips, are left out.", "A reflectance is a flat surface's at normal incidence, and the colour is that of its mirror reflection in daylight. They and ε are means over polarisations. The film is free-standing and has that mean ε, and the sunlight is AM1.5G. The sphere is far smaller than the wavelength, and a value for a range is a mean over photon energy.", "r²SCAN puts the filled d bands of Cu too high, so any transitions from them begin too low, in a true metal by some tenths of an eV.", "The lowest plasmon is taken as the first energy at which ε₁ rises through zero with an ε₂ under 2, or under 5 if that zero is sharp. The strongest peak of energy loss can lie far higher. Over 8 eV ε₁ often grazes zero, so the plasmon can be many eV wide, and another zero could have counted. Its energy hasn't been tested against measurement."], "values": {"unscreened_plasma_energy_of_free_electrons_eV": 4.38, "least_unscreened_plasma_energy_over_polarisations_eV": 3.82, "polarisation_of_plasmon_and_onset": "along a", "lowest_plasmon_eV": 12.91, "interband_onset_eV": null, "reflectance_percent": {"450 nm": 57, "550 nm": 61, "633 nm": 67, "650 nm": 68}, "permittivity_at_633_nm": {"ε1": -11, "ε2": 13}, "interband_ε2": {"0.5 eV": 115, "0.75 eV": 64, "1 eV": 44, "1.25 eV": 30, "1.5 eV": 20, "2 eV": 13, "3 eV": 8.2, "5 eV": 5.0}, "plasmonic_quality_−ε1/ε2_at_633_nm": 0.8, "colour_CIELAB": {"L*": 83, "a*": 2, "b*": 5, "C*": 5}, "sunlight_absorbed_by_an_opaque_piece_percent": 30, "daylight_through_a_10_nm_film_percent": 31, "width_of_hyperbolic_range_eV": 0.0, "absorption_of_a_small_sphere_in_water_um2_per_um3": {"400 to 700 nm": 23, "700 to 1350 nm": 3.8}, "mean_interband_ε2_from_800_to_2500_nm": 49}, "structure": {"cell": {"a": 4.166, "b": 8.687, "c": 12.212}, "sites": [["Y", "2a", 0, 0, 0], ["Y", "4i", 0, 0, 0.2997], ["Cu", "2d", 0.5, 0, 0.5], ["Cu", "8l", 0, 0.283, 0.1249], ["Cu", "8l", 0, 0.355, 0.3277], ["Zn", "4h", 0, 0.205, 0.5]], "relaxed_in": "r²SCAN", "starting_structure": "a calculated one from the Alexandria database"}, "ground_state": {"method": "r²SCAN", "program": "dft", "energy_above_hull_meV_per_atom": 33, "magnetic_order": "none"}, "notes_on_the_results": {"notes": ["The free electrons' plasma energy is 4.38 eV (5.3 along a, 3.9 along b and 3.8 along c). The plasmon is given for light polarised along a, where the crystal conducts best. With the transitions between bands, the lowest plasmon lies at 12.91 eV, where that polarisation's ε₁ rises through zero and ε₂, with the free electrons' part, is 0.86.", "For light polarised along a, the ε₂ of the transitions between bands is already over 1 at 0.3 eV, the lowest energy that is looked at, so no onset is given. A clear window, in which it stays under 1 just above the plasmon, is looked for only where the plasmon lies under 5 eV.", "At 633 nm, depending on the polarisation, it reflects 69% along a, 62% along b and 70% along c, a contrast of 8 points.", "The absorption of a small sphere of it in water has no strong, clear peak between 0.5 and 5 eV, but rises to 100 μm² per μm³ by 5 eV. The sphere's plasmon needs ε₁ near −3.5 and a small ε₂."]}, "run_times": {"this_property": ["r²SCAN single point with independent-particle optics (14 atoms, 288 k-points, 144-point k-mesh for the optics, 199 bands, k·p interpolation between the k-points): 5.0 min on 4 vCPUs (Intel Xeon)."]}}